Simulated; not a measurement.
{"formula": "Pb3(AsO4)Br3", "space_group": "R3m", "property": "refractive index and optical absorption", "method": {"name": "r²SCAN+rVV10 by independent particles, moved to HSE06's gap, without excitons, local fields, phonons or spin–orbit coupling", "program": "dft", "known_error": "In our tests on 54 crystals with direct gaps over 1.2 eV, it missed the refractive index measured below the gap by 3% on average, while Abbe numbers were about a quarter too high, and absorption near the edge was often only half the measured."}, "notes": ["Local fields, which are strong in a molecule or a molecular ion, would lower the index most along its bonds, and can halve the birefringence. If p, d or f levels of Pb form a band edge, spin–orbit coupling mixes them, which can brighten a weak or forbidden transition, though not one that parity forbids.", "The onsets share the error of HSE06's gap. In our tests on ten halides of Tl or Pb, HSE06 without spin–orbit coupling missed the measured gap by 0.3 eV on average, either way.", "In our tests on five halides of Tl or Pb, HSE06's gap with the coupling was 0.4 to 1.0 eV narrower than the measured one.", "Coordinates of k are in the reciprocal axes of the conventional cell.", "The remaining notes are on the crystal's structure and ground state.", "The gap in r²SCAN+rVV10 is typically 20 to 30% too narrow, by our tests.", "With spin–orbit coupling a gap in r²SCAN+rVV10 is usually too narrow, so it needn't be nearer the real one than the gap without."], "caution": "Some of these results are doubtful; see the notes after them.", "values": {"refractive_index_at_long_wavelengths": 2.01, "electronic_permittivity": 4.05, "refractive_index_at_589_nm": 2.08, "refractive_index_at_589_nm_by_polarisation": {"across c": 2.12, "along c": 2.0}, "birefringence_at_long_wavelengths": 0.102, "birefringence_at_589_nm": 0.123, "abbe_number": 20, "onset_of_direct_absorption_at_1_per_μm_eV": 4.67, "onset_above_band_gap_eV": 0.13, "onset_of_direct_absorption_at_10_per_μm_eV": 4.82, "direct_absorption_at_589_nm_per_μm": 0, "efficiency_of_an_ideal_solar_cell_0.5_μm_thick_by_direct_absorption_percent": 0.0}, "structure": {"cell": {"a": 14.531, "c": 4.674}, "sites": [["Pb", "9b", 0.1004, 0.8996, 0], ["As", "3a", 0, 0, 0.4568], ["O", "3a", 0, 0, 0.0863], ["O", "9b", 0.065, 0.935, 0.5401], ["Br", "9b", 0.1984, 0.8016, 0.5953]], "relaxed_in": "r²SCAN+rVV10", "starting_structure": "a calculated one, made by putting other elements into a structure from the Materials Project or the Crystallography Open Database and relaxing it with the learned potential PET-OMat"}, "ground_state": {"method": "r²SCAN+rVV10", "program": "dft", "energy_above_hull_meV_per_atom": 37, "magnetic_order": "none"}, "notes_on_the_results": {"notes": ["Every transition is moved up by 0.61 eV, which makes the least direct gap 4.65 eV, as in HSE06. The band gap in HSE06 is 4.54 eV, and without phonons nothing is absorbed between the two.", "The transition across r²SCAN+rVV10's least direct gap, at the zone-boundary point k = (0, 1, 0.5), is weak: its Kane energy 2|p|²/m is 0.48 eV, as a mean over polarisations (0.27 across c and 0.89 along c). Several states lie at each end, and the Kane energy is summed over those at one end. The first transition at that point whose mean Kane energy is 1 eV or more lies 0.56 eV higher.", "The polarisations' onsets lie close together: their spread, from where one reaches 1 per μm to where all do, is 0.01 eV.", "Up to 12 eV, the mean ε₂, smoothed by 0.1 eV, has 5 peaks, of which the lowest in energy and the most prominent are 7.4 at 6.1 eV, 6.7 at 6.7 eV, 5.8 at 7.3 eV and 2.7 at 9.5 eV.", "Spin–orbit coupling, which is left out, narrows the least direct gap by 0.78 eV, and may move the onsets by as much."]}, "run_times": {"this_property": ["HSE06 single point with band energies (11 atoms, 20 k-points, bands at 7 k-points): 42 s on 16 vCPUs (Intel Xeon).", "r²SCAN+rVV10 single point with independent-particle optics (11 atoms, 56 k-points, 103 bands, k·p interpolation between the k-points): 56 s on 4 vCPUs (Intel Xeon).", "r²SCAN+rVV10 single point with independent-particle optics (11 atoms, 56 k-points, 1 k-point for the optics, 26 empty bands): 40 s on 4 vCPUs (Intel Xeon).", "Together these used 18 vCPU-minutes."]}}